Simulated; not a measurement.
{"material": "amorphous SiO₂/largely crystalline HfO₂ with an oxide layer of 50% Sm and 50% Sr", "family": "dipole layers between amorphous silica and largely crystalline hafnia", "design": {"dopant": "Sm", "codopant": "Sr", "share": 50}, "added_cations_1e14_per_cm2": {"Sm": 3.63, "Sr": 3.63}, "method": "Learned potentials made this structure. NEP89 quenched the two films, and PET-MAD relaxed them, and then, with every mass set to 25 u, melted the middle of the stack at 5000 K, held it at 3200 K for 4.5 ps, cooled it to 1400 K in 9 ps and then to 100 K, and relaxed it. r²SCAN in our DFT code at 500 eV (PAW, Γ point, dipole correction) then relaxed it for up to 12 steps, towards 0.12 eV/Å. Atoms tagged 0 stayed where the potentials put them, and those tagged 2 moved as one body. The undoped stacks' and crystalline oxides' values were calculated beforehand in our DFT code, with the same PAW files. A threshold shift is the vacuum step of a blank, which is the same stack with a layer of HfO₂, less this stack's. The learned potential is poor for open 4f shells, so it melted Y in place of Sm, and only the DFT relaxation tells the two apart. There Sm is trivalent, with its 4f electrons held in the core, so their levels are left out of the gap.", "check_against_measurements": "This method missed its check: for six elements, differences between mean shifts were 0.32 V off, where 0.25 was allowed and predicting no change gives 0.44. That supports a large change's direction, and not its size. The other quantities are unchecked. No measured shift was compared for Sm. Measured with Sr alone, in other stacks: the most negative of five caps of unknown dose (Kirsch et al., Applied Physics Letters, 2008), whose shifts were 0.25 to 0.6 V in size (Sivasubramani et al., VLSI Symposium 2007).", "limits": "There is no silicon channel, gate metal or fixed charge, and the layer was put at the interface by hand. The potentials have no explicit long-range electrostatics. PET-MAD's energies favour large dipoles more than r²SCAN's do, so it probably exaggerates differences between layers. The slab's free faces can set its gap. The melt's height is fixed by an assumed volume for each oxide, which the added thickness mostly repeats.", "note": "This is one small glass. Its step scatters from glass to glass by 0.6 to 1.2 V, depending on the layer, so only the mean of many is a prediction. A state's shares are as our DFT code divides it among the atoms, and another division would give other shares.", "caution": "Some of these results are doubtful; see the notes after them.", "zero_of_the_shifts": "The blank only adds HfO₂ to HfO₂, which should shift nothing, yet its vacuum step lies 0.26 ± 0.05 V from that of the stack with no layer, for an unknown cause. So the zero of these shifts is unsure by about that much, and those from the blank were mostly more negative than the measured ones.", "threshold_shift_of_all_cells_V": {"mean": -0.923, "standard_error": 0.067, "cells": 128, "mean_from_the_stack_with_no_layer": -0.659}, "r2SCAN": {"vacuum_step_hafnia_less_silica_eV": -1.269, "slab_gap_eV": 3.839, "highest_filled_state_shares": {"Si": 0.02, "O": 0.95, "Hf": 0.01, "Sm": 0.01, "Sr": 0.01}, "lowest_empty_state_shares": {"Si": 0.0, "O": 0.4, "Hf": 0.6, "Sm": 0.0, "Sr": 0.0}, "threshold_shift_V": -1.133, "largest_force_left_eV_per_angstrom": 0.102, "dopants": {"Sm": {"effective_coordination_number": 5.98, "oxygen_bond_angstrom": 2.348, "share_of_its_oxygens_on_Si": 0.68, "share_of_its_oxygens_on_Hf": 0.55}, "Sr": {"effective_coordination_number": 5.39, "oxygen_bond_angstrom": 2.506, "share_of_its_oxygens_on_Si": 0.65, "share_of_its_oxygens_on_Hf": 0.45}}, "Si_O_Si_bridges": 38, "oxygens_on_one_Si": 21, "O_O_bonds": 0}, "structure_from_the_learned_potentials": {"cell_angstrom": [10.5, 10.5, 29.0], "elements": "Si O O O O O Si Si Si O O Si O O O O Si O Si O O Si Si O O O Si O O Si O O Si Si O Si O Si O O Si Si Si O O O O O Si O O O O O O O O O Si O O O Si O Si O Si O O O Si O Hf Hf Hf O O O O O O O O O O O O Hf Hf Hf O O Hf Hf Hf O Hf Hf O Hf Hf O O O O O Hf O O O Hf Hf O Hf O O O Hf O Hf O O O O O O O O Hf O O O O O O Hf Hf Hf O Hf O O O O O Sm O O O Sm Sr O Sr O O O O Sm O Sm Sr Sr", "tags": "111000101110100101011000000101000111100011001001010100101011011010010101222211222112211111121122212121211122111121112212211112222212212122211122111111111111111111", "positions_angstrom": [[10.14, 5.9, 11.032], [9.076, 5.412, 9.865], [5.323, 0.796, 10.399], [1.648, 9.165, 5.602], [3.771, 7.743, 5.224], [7.476, 1.032, 5.865], [4.727, 2.705, 16.145], [8.667, 5.42, 8.278], [10.104, 1.186, 14.537], [2.983, 2.48, 16.134], [5.45, 2.971, 11.993], [5.131, 8.196, 6.011], [5.843, 1.37, 16.168], [7.151, 5.95, 8.158], [3.136, 3.356, 7.168], [8.034, 8.492, 13.764], [9.757, 3.975, 6.256], [0.924, 6.806, 10.565], [4.71, 3.02, 7.14], [2.24, 2.598, 11.584], [1.827, 4.188, 9.399], [0.182, 9.459, 6.218], [2.316, 7.725, 5.92], [6.136, 0.165, 7.887], [9.752, 8.157, 5.881], [8.655, 4.036, 7.444], [6.038, 0.501, 6.328], [1.625, 0.02, 12.281], [9.465, 2.635, 5.451], [1.818, 4.018, 11.038], [4.958, 1.707, 6.202], [1.26, 6.576, 5.501], [10.224, 6.617, 6.066], [2.484, 6.799, 11.106], [0.273, 4.437, 11.488], [5.476, 1.305, 12.004], [0.954, 0.358, 14.858], [5.891, 5.716, 7.17], [1.317, 1.88, 8.469], [0.708, 3.971, 6.973], [6.149, 1.45, 9.112], [5.574, 3.782, 13.466], [0.189, 0.71, 8.628], [9.818, 6.382, 7.637], [6.818, 0.83, 12.723], [0.458, 9.828, 7.794], [9.933, 0.17, 5.502], [7.496, 2.004, 9.676], [9.016, 1.282, 6.219], [4.555, 2.293, 18.013], [6.062, 6.858, 5.995], [0.063, 0.46, 10.222], [9.345, 1.273, 7.839], [4.539, 5.926, 8.061], [3.412, 7.526, 9.921], [2.402, 7.455, 7.531], [9.341, 6.6, 12.234], [9.585, 5.311, 5.328], [0.103, 0.006, 11.858], [4.814, 5.223, 13.583], [4.741, 8.423, 7.582], [9.846, 9.106, 11.968], [4.124, 8.661, 16.245], [5.104, 2.772, 8.684], [9.426, 8.007, 13.145], [5.697, 9.625, 5.505], [1.774, 3.389, 8.038], [2.855, 5.22, 11.399], [5.662, 4.224, 6.57], [7.148, 3.85, 13.711], [3.788, 7.325, 8.338], [2.709, 7.369, 12.576], [4.443, 4.494, 23.336], [7.943, 9.746, 23.354], [6.193, 1.829, 22.239], [7.943, 0.714, 21.962], [1.968, 4.333, 14.096], [6.158, 7.733, 19.979], [6.194, 8.452, 23.723], [4.444, 3.241, 21.751], [7.947, 8.495, 21.769], [8.094, 4.719, 17.937], [4.936, 10.207, 18.761], [6.191, 5.641, 23.769], [6.19, 0.395, 23.775], [5.624, 8.902, 15.817], [6.295, 4.568, 19.851], [1.291, 3.97, 15.979], [4.256, 8.642, 19.673], [2.62, 6.207, 18.06], [2.618, 7.281, 20.013], [4.443, 0.713, 21.954], [9.719, 5.884, 18.163], [0.815, 3.275, 19.649], [4.442, 9.748, 23.351], [0.942, 0.715, 21.955], [0.943, 4.495, 23.341], [7.955, 3.528, 19.588], [4.445, 8.493, 21.768], [6.276, 0.996, 18.132], [7.941, 4.493, 23.34], [3.181, 7.797, 15.219], [2.693, 0.398, 23.772], [7.766, 10.084, 18.336], [2.538, 9.84, 19.671], [1.301, 4.707, 18.321], [2.694, 7.084, 22.248], [9.689, 3.202, 23.714], [8.31, 7.336, 17.974], [0.907, 7.408, 17.864], [4.641, 3.45, 19.687], [0.877, 8.689, 19.542], [9.696, 8.454, 23.725], [8.079, 8.464, 19.57], [9.773, 7.272, 20.084], [9.682, 2.0, 20.114], [7.944, 5.969, 21.956], [9.692, 1.832, 22.243], [2.681, 5.527, 16.171], [9.694, 7.085, 22.249], [2.695, 5.642, 23.769], [0.572, 9.99, 17.79], [8.775, 0.744, 15.33], [10.188, 5.087, 16.346], [0.66, 2.116, 17.988], [2.694, 3.202, 23.707], [0.938, 3.242, 21.757], [9.694, 0.397, 23.776], [2.693, 1.831, 22.238], [7.942, 3.242, 21.754], [4.095, 7.75, 17.709], [9.693, 5.642, 23.769], [0.944, 5.966, 21.955], [5.573, 4.052, 16.423], [0.943, 8.492, 21.767], [9.582, 0.714, 18.478], [0.943, 9.748, 23.35], [6.194, 7.084, 22.248], [6.192, 3.2, 23.708], [3.096, 5.998, 14.072], [9.726, 4.576, 19.819], [2.685, 2.393, 20.021], [4.444, 5.967, 21.95], [2.693, 8.454, 23.721], [3.134, 9.919, 16.508], [2.658, 0.915, 18.028], [4.141, 0.68, 12.632], [10.486, 2.717, 14.916], [6.264, 1.987, 20.032], [6.978, 10.133, 14.572], [6.117, 6.033, 17.746], [0.06, 7.881, 14.286], [8.27, 2.875, 11.725], [8.063, 2.117, 18.044], [9.704, 9.82, 19.942], [4.659, 2.751, 14.397], [9.85, 1.138, 12.846], [2.577, 1.749, 13.672], [3.978, 5.096, 18.885], [1.136, 8.872, 15.813], [8.107, 3.462, 15.859], [2.936, 0.44, 10.448]]}, "structure_after_r2SCAN": {"cell_angstrom": [10.5, 10.5, 29.0], "elements": "Si O O O O O Si Si Si O O Si O O O O Si O Si O O Si Si O O O Si O O Si O O Si Si O Si O Si O O Si Si Si O O O O O Si O O O O O O O O O Si O O O Si O Si O Si O O O Si O Hf Hf Hf O O O O O O O O O O O O Hf Hf Hf O O Hf Hf Hf O Hf Hf O Hf Hf O O O O O Hf O O O Hf Hf O Hf O O O Hf O Hf O O O O O O O O Hf O O O O O O Hf Hf Hf O Hf O O O O O Sm O O O Sm Sr O Sr O O O O Sm O Sm Sr Sr", "tags": "111000101110100101011000000101000111100011001001010100101011011010010101222211222112211111121122212121211122111121112212211112222212212122211122111111111111111111", "positions_angstrom": [[10.177, 5.822, 10.967], [9.092, 5.322, 9.843], [5.426, 0.738, 10.316], [1.648, 9.165, 5.602], [3.771, 7.743, 5.224], [7.476, 1.032, 5.865], [4.967, 2.871, 15.869], [8.667, 5.42, 8.278], [10.327, 1.228, 14.497], [3.225, 2.647, 15.886], [5.545, 2.963, 11.751], [5.131, 8.196, 6.011], [6.059, 1.507, 15.863], [7.151, 5.95, 8.158], [3.136, 3.356, 7.168], [8.083, 8.416, 13.59], [9.757, 3.975, 6.256], [0.919, 6.751, 10.45], [4.71, 3.02, 7.14], [2.35, 2.562, 11.388], [1.854, 4.256, 9.348], [0.182, 9.459, 6.218], [2.316, 7.725, 5.92], [6.136, 0.165, 7.887], [9.752, 8.157, 5.881], [8.655, 4.036, 7.444], [6.038, 0.501, 6.328], [1.684, -0.072, 12.164], [9.465, 2.635, 5.451], [1.893, 4.007, 10.968], [4.958, 1.707, 6.202], [1.26, 6.576, 5.501], [10.224, 6.617, 6.066], [2.453, 6.812, 11.028], [0.342, 4.378, 11.435], [5.618, 1.308, 11.874], [1.24, 0.523, 14.768], [5.891, 5.716, 7.17], [1.317, 1.88, 8.469], [0.708, 3.971, 6.973], [6.182, 1.464, 9.053], [5.753, 3.862, 13.146], [0.189, 0.71, 8.628], [9.818, 6.382, 7.637], [7.006, 0.907, 12.553], [0.458, 9.828, 7.794], [9.933, 0.17, 5.502], [7.54, 2.049, 9.542], [9.016, 1.282, 6.219], [4.829, 2.495, 17.666], [6.062, 6.858, 5.995], [0.012, 0.509, 10.219], [9.345, 1.273, 7.839], [4.539, 5.926, 8.061], [3.407, 7.566, 9.901], [2.402, 7.455, 7.531], [9.381, 6.51, 12.162], [9.585, 5.311, 5.328], [0.152, -0.077, 11.797], [4.992, 5.299, 13.217], [4.741, 8.423, 7.582], [9.884, 9.024, 11.775], [4.403, 8.711, 15.91], [5.104, 2.772, 8.684], [9.469, 7.952, 12.975], [5.697, 9.625, 5.505], [1.774, 3.389, 8.038], [2.89, 5.248, 11.352], [5.662, 4.224, 6.57], [7.331, 3.929, 13.355], [3.788, 7.325, 8.338], [2.638, 7.412, 12.481], [4.635, 4.599, 22.953], [8.135, 9.852, 22.972], [6.384, 1.935, 21.857], [8.135, 0.82, 21.579], [2.155, 4.275, 13.873], [6.352, 7.867, 19.587], [6.386, 8.557, 23.341], [4.636, 3.346, 21.369], [8.138, 8.601, 21.386], [8.272, 4.915, 17.633], [5.084, 10.363, 18.402], [6.382, 5.746, 23.386], [6.381, 0.501, 23.393], [5.95, 8.851, 15.655], [6.494, 4.7, 19.517], [1.416, 4.017, 15.79], [4.447, 8.771, 19.316], [2.805, 6.322, 17.751], [2.818, 7.382, 19.661], [4.635, 0.819, 21.571], [9.918, 6.032, 17.868], [0.982, 3.361, 19.275], [4.634, 9.853, 22.968], [1.134, 0.82, 21.572], [1.134, 4.601, 22.959], [8.151, 3.66, 19.228], [4.637, 8.599, 21.385], [6.474, 1.142, 17.825], [8.133, 4.599, 22.957], [3.538, 7.794, 14.885], [2.884, 0.503, 23.389], [7.921, 10.219, 17.95], [2.739, 9.935, 19.39], [1.484, 4.847, 18.031], [2.886, 7.189, 21.866], [9.881, 3.307, 23.332], [8.548, 7.513, 17.592], [1.099, 7.536, 17.536], [4.843, 3.61, 19.34], [1.065, 8.837, 19.195], [9.888, 8.56, 23.342], [8.272, 8.611, 19.183], [9.96, 7.396, 19.721], [9.89, 2.08, 19.679], [8.135, 6.075, 21.573], [9.884, 1.938, 21.861], [2.772, 5.63, 15.862], [9.886, 7.19, 21.867], [2.886, 5.748, 23.386], [0.875, 10.141, 17.47], [9.184, 0.668, 15.507], [10.367, 5.208, 16.054], [0.818, 2.348, 17.487], [2.886, 3.308, 23.324], [1.13, 3.347, 21.375], [9.886, 0.502, 23.393], [2.885, 1.936, 21.855], [8.134, 3.347, 21.372], [4.241, 7.876, 17.392], [9.884, 5.748, 23.387], [1.136, 6.072, 21.573], [5.801, 4.241, 16.078], [1.135, 8.598, 21.385], [9.755, 0.829, 17.938], [1.135, 9.854, 22.968], [6.385, 7.19, 21.865], [6.383, 3.305, 23.326], [3.263, 5.968, 13.814], [9.921, 4.685, 19.494], [2.868, 2.519, 19.635], [4.636, 6.072, 21.568], [2.885, 8.56, 23.339], [3.476, 10.024, 16.034], [2.893, 1.004, 17.647], [4.322, 0.632, 12.535], [10.549, 2.81, 14.677], [6.455, 2.114, 19.689], [7.255, 10.21, 14.462], [6.322, 6.239, 17.382], [0.129, 7.903, 14.076], [8.479, 2.799, 11.535], [8.232, 2.292, 17.664], [9.876, 9.956, 19.475], [4.881, 2.873, 14.144], [9.891, 0.966, 12.88], [2.776, 1.844, 13.555], [4.198, 5.232, 18.508], [1.413, 8.869, 15.492], [8.29, 3.754, 15.53], [3.062, 0.307, 10.385]]}, "notes_on_the_results": {"known_limit": "Where our DFT code holds a lanthanide's 4f shell in the core, it uses pslibrary's PAW files with an added f projector. That projector was set by agreement with VASP, so a repeat in VASP isn't wholly independent. "}, "run_times": ["melt and quench of 2 cells with the learned potential PET-MAD, 64 runs (162 atoms): 2,085 to 5,682 s each on 4 vCPUs (AMD EPYC, Intel Xeon).", "r²SCAN relaxation in our DFT code, 128 runs (162 atoms): 158 to 825 s each on 16 vCPUs (AMD EPYC, Intel Xeon).", "HSE06 single point in our DFT code, 4 runs (162 atoms): 717 to 1,024 s each on 16 vCPUs (Intel Xeon)."]}